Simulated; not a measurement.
{"formula": "CsNaAg2I4", "space_group": "I222", "property": "effective masses", "method": {"name": "r²SCAN+rVV10 without spin–orbit coupling or phonons, as the bare bands' conductivity masses, averaged over each edge's carriers at 300 K", "program": "The DFT code and BoltzTraP2 26.3.1", "known_error": "In our tests against HSE06 with spin–orbit coupling, r²SCAN's mean masses were 8% off for the electrons of 12 semiconductors and 13% off for the holes of nine, which were mostly too light."}, "notes": ["A carrier's mass is the harmonic mean over directions.", "The distance to the next band is the least at one k-point, among the states within 0.1 eV of the edge.", "Spin–orbit coupling on its heavy atoms can change the masses markedly.", "Coordinates of k are in the reciprocal axes of the conventional cell.", "The remaining notes are on the crystal's structure and ground state.", "r²SCAN+rVV10 puts Cu's and Ag's filled d levels too high, so such a compound's gap is typically 1 to 2 eV too narrow, and can close."], "structure": {"cell": {"a": 7.938, "b": 8.772, "c": 9.18}, "sites": [["Cs", "2a", 0, 0, 0], ["Na", "2c", 0, 0, 0.5], ["Ag", "4j", 0, 0.5, 0.1582], ["I", "8k", 0.2407, 0.1919, 0.3175]], "relaxed_in": "r²SCAN+rVV10", "starting_structure": "a calculated one from the Alexandria database"}, "values": {"electron_mass_mₑ": 0.65, "electron_masses_by_direction_mₑ": {"along a": 0.52, "along b": 0.64, "along c": 0.92}, "electron_density_of_states_mass_mₑ": 0.63, "effective_density_of_conduction_states_at_300_K_per_cm3": 1.3e+19, "conduction_bottom_at": "Γ", "distance_to_the_next_conduction_band_eV": 1.16, "hole_mass_mₑ": 0.71, "hole_masses_by_direction_mₑ": {"along b": 0.47, "along a": 0.88, "along c": 1.0}, "hole_density_of_states_mass_mₑ": 0.73, "effective_density_of_valence_states_at_300_K_per_cm3": 1.6e+19, "valence_top_at": "zone-boundary point k = (0, 0, 1)", "distance_to_the_next_valence_band_eV": 0.75}, "ground_state": {"method": "r²SCAN+rVV10", "program": "dft", "energy_above_hull_meV_per_atom": 68, "magnetic_order": "none"}, "run_times": {"this_property": ["r²SCAN+rVV10 single point with band energies (8 atoms, 3×3×3 k-mesh, bands at 38 k-points): 26 s on 4 vCPUs (Intel Xeon).", "r²SCAN+rVV10 single point with band energies, 4 runs (8 atoms, 3×3×3 k-mesh): from 25 s (bands at 192 k-points) to 31 s (bands at 320 k-points) on 16 vCPUs (Intel Xeon), summing to 1.9 min.", "BoltzTraP2, band interpolation and Boltzmann transport (8 atoms, 2 bands, 309 irreducible k-points): 3 s on 4 vCPUs (AMD EPYC).", "Together these used 33 vCPU-minutes."]}}